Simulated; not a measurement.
{"material": "amorphous Ga₀.₅Si₀.₅O₁.₀₇N₀.₄₆ on monolayer MoS₂", "family": "amorphous insulators on monolayer channels", "design": {"channel": "MoS2", "host": "Si", "guest": "Ga", "share": 0.5, "nitrogen": 0.3}, "what": "one periodic stack of amorphous Ga₀.₅Si₀.₅O₁.₀₇N₀.₄₆ and monolayer MoS₂, with two interfaces", "formula": "Ga27Mo12H8N25O61S24Si27", "method": "A stack is periodic, with one perfect trigonal prismatic sheet of 12 formula units between the two faces of a film of the insulator. The film was melted and quenched alone by the learned potential PET-MAD, with every mass set to 25 u, and four hydrogens on each face, which extra anions balance (two H₂O in an oxide). Restraints kept it within 21 Å, the anions apart, and each hydrogen on an anion near its face. That potential, with D3's dispersion, laid the sheet on the film and set the stack's height. Then r²SCAN+rVV10 relaxed its atoms for up to about eight steps at Γ, and r²SCAN at one other k-point lined up the sheet and the film's middle by the potentials at their atoms. The insulator's edges are medians over 6 cells of the glass alone, which PET-MAD quenched and r²SCAN relaxed. They are from PBE0 with 1/ε∞ of exact exchange, in one snapshot of PET-MAD's zero-point and 300 K vibrations. The sheet is cut from the 2H crystal, as r²SCAN+rVV10 relaxes that. Its edges are the free sheet's in HSE06, each moved as spin–orbit coupling moves r²SCAN's. The code is our DFT code, but for the crystal, the spin–orbit shifts and the glass's ε∞, which are VASP's.", "check_against_measurements": {"summary": "This method failed its check, against 20 barriers for holes by photoemission on MoS₂ and WS₂ of one or more layers. A change of insulator was 1.31 eV off (root mean square), where 0.5 was allowed and predicting no change gives 1.28. The values were 1.0 eV off, and the worst, one each of TiO₂ and ZnO, 2.5 eV. Three changes of channel on silica were 0.95 eV off, against 0.57. Six conduction edges by internal photoemission were from 0.4 eV too low to 1.4 eV too high. These figures are from before hydrogen was tethered to the anions in the melt. The channel's gap, which the barrier for electrons subtracts, is unchecked, as are the density, the permittivity and the bonds.", "properties": {}}, "caveats": ["The barriers rest on the dipoles of the film's faces, which the potential and the assumed amount of hydrogen set, and the standard errors leave that out. The potential feels no long-range field, and nothing keeps a film unpolarised. So a stack's barriers are for the film's middle, between faces whose own can differ by 2 eV. An insulator that is grown on a sheet may meet it quite differently, and its screening of the sheet's gap isn't included.", "A stack has a gap if r²SCAN gives it over 0.3 eV at its one k-point. The others are averaged in, and the mean is unsound if they are the majority.", "By our own rule, a cell is partly crystallised if its cations' strongest Bragg peak is over half a perfect crystal's. Glassy ones have 0.15 to 0.4 of it, and some lie between.", "The hybrid's gaps of these glasses can miss those of real films by about 2 eV either way. Silica's is 9.9 eV against a measured 8.9 (Afanas'ev and Stesmans, 2000).", "The quick quench leaves defects in some films, such as molecules of water, or silicon with under four anions."], "against_photoemission": "This very pair wasn't compared. In the check's SiO₂ on monolayer MoS₂, the insulator's conduction edge over the channel's valence edge is 1.41 eV above one group's measured value. In the check's SiO₂ on multilayer MoS₂, the insulator's conduction edge over the channel's valence edge is 0.97 eV above one group's measured value. Nitrogen moves the valence edge, and this design may miss by another amount.", "this_stack": {"electron_barrier_ev": 0.753, "hole_barrier_ev": 2.453, "r2scan_gap_at_one_k_point_ev": 1.694}, "mean_of_all_stacks": {"electron_barrier_ev": 1.53, "hole_barrier_ev": 1.676, "percent_with_a_gap": 81.25}, "partly_crystallised": false, "strongest_bragg_peak_of_the_cations": 0.166, "closest_pair_across_without_hydrogen": {"atoms": "S–O", "angstrom": 3.12}, "hydrogens_on_no_anion": 0, "oxygens_with_two_or_more_hydrogens": 0, "silicons_with_under_four_anions": 0, "quench_ps": 14.7, "structure_from_learned_potential": {"lattice_angstrom": [[11.0, 0.0, 0.0], [-5.5, 9.526, 0.0], [0.0, 0.0, 27.08]], "sites_fractional": [["Mo", 0.1591, 0.6607, 0.0575], ["S", 0.8261, 0.3281, 0.9995], ["S", 0.8263, 0.3283, 0.1145], ["Mo", 0.3258, 0.9943, 0.057], ["S", 0.993, 0.6605, 0.0], ["S", 0.9922, 0.6607, 0.1148], ["Mo", 0.1589, 0.1613, 0.0571], ["S", 0.8246, 0.8273, 0.0003], ["S", 0.8255, 0.8278, 0.1149], ["Mo", 0.3258, 0.4946, 0.0573], ["S", 0.9921, 0.1608, 0.9998], ["S", 0.9922, 0.162, 0.1143], ["Mo", 0.4919, 0.8265, 0.0574], ["S", 0.1597, 0.4949, 1.0], ["S", 0.1588, 0.4942, 0.1147], ["Mo", 0.4932, 0.3287, 0.0573], ["S", 0.1589, 0.9945, 1.0], ["S", 0.1584, 0.9942, 0.1144], ["Mo", 0.6588, 0.6607, 0.0576], ["S", 0.3261, 0.3282, 0.9999], ["S", 0.3258, 0.3282, 0.1146], ["Mo", 0.8258, 0.9941, 0.0573], ["S", 0.4927, 0.6607, 0.9999], ["S", 0.4921, 0.6606, 0.115], ["Mo", 0.6601, 0.1616, 0.057], ["S", 0.3257, 0.8274, 0.9999], ["S", 0.3255, 0.8282, 0.1149], ["Mo", 0.826, 0.4943, 0.0572], ["S", 0.4933, 0.1619, 0.9999], ["S", 0.4931, 0.1616, 0.1142], ["Mo", 0.9915, 0.8269, 0.0573], ["S", 0.6601, 0.4954, 1.0], ["S", 0.6598, 0.4947, 0.1148], ["Mo", 0.9923, 0.3279, 0.0571], ["S", 0.6592, 0.9935, 0.0001], ["S", 0.6587, 0.9942, 0.1143], ["Ga", 0.9978, 0.2228, 0.7179], ["O", 0.1778, 0.7771, 0.2453], ["N", 0.2889, 0.753, 0.4916], ["N", 0.8724, 0.4148, 0.3562], ["O", 0.6354, 0.546, 0.4195], ["Ga", 0.1673, 0.8199, 0.5088], ["Ga", 0.0566, 0.7851, 0.6951], ["Si", 0.7229, 0.1752, 0.4764], ["Si", 0.9832, 0.8234, 0.8442], ["Ga", 0.9612, 0.4711, 0.6854], ["Si", 0.6583, 0.6596, 0.4638], ["N", 0.269, 0.5429, 0.4328], ["O", 0.6325, 0.423, 0.5912], ["Si", 0.0646, 0.6536, 0.7796], ["N", 0.3151, 0.119, 0.2254], ["O", 0.0706, 0.8593, 0.4665], ["O", 0.032, 0.6442, 0.6471], ["Ga", 0.9417, 0.7261, 0.5957], ["N", 0.4551, 0.8405, 0.3634], ["O", 0.4119, 0.5074, 0.3666], ["Si", 0.5015, 0.428, 0.3903], ["O", 0.0697, 0.8905, 0.6316], ["O", 0.9654, 0.8316, 0.9037], ["N", 0.5925, 0.4766, 0.7893], ["O", 0.2092, 0.1553, 0.3131], ["Si", 0.1459, 0.9947, 0.4322], ["O", 0.1613, 0.239, 0.5457], ["O", 0.6963, 0.9023, 0.7385], ["Si", 0.9292, 0.1029, 0.2567], ["O", 0.8914, 0.9489, 0.2801], ["O", 0.8844, 0.7848, 0.705], ["O", 0.7107, 0.1372, 0.7783], ["O", 0.4851, 0.5513, 0.602], ["O", 0.5392, 0.2517, 0.67], ["O", 0.0814, 0.4545, 0.5161], ["O", 0.5265, 0.7695, 0.5536], ["Ga", 0.9239, 0.4899, 0.5094], ["O", 0.6102, 0.2826, 0.8458], ["O", 0.3741, 0.3496, 0.4311], ["O", 0.9155, 0.2053, 0.5961], ["Ga", 0.9933, 0.584, 0.3819], ["N", 0.5253, 0.3121, 0.3577], ["O", 0.5923, 0.029, 0.8868], ["Si", 0.6311, 0.5749, 0.5786], ["Si", 0.1667, 0.6492, 0.2779], ["O", 0.352, 0.9974, 0.3123], ["Ga", 0.9566, 0.3612, 0.3104], ["O", 0.6324, 0.082, 0.6115], ["N", 0.9664, 0.6662, 0.8255], ["Si", 0.8871, 0.8046, 0.3946], ["Ga", 0.4312, 0.6831, 0.4003], ["O", 0.9429, 0.5724, 0.7368], ["N", 0.1828, 0.8007, 0.7437], ["Ga", 0.2901, 0.8674, 0.3646], ["Si", 0.6436, 0.1068, 0.256], ["Ga", 0.4855, 0.8406, 0.5014], ["Ga", 0.0066, 0.2553, 0.5363], ["N", 0.6443, 0.5697, 0.5165], ["O", 0.2678, 0.5948, 0.5966], ["Si", 0.2448, 0.1698, 0.5213], ["O", 0.6823, 0.1634, 0.4142], ["O", 0.1469, 0.5724, 0.7945], ["O", 0.8117, 0.7863, 0.4477], ["N", 0.0272, 0.6679, 0.5491], ["Ga", 0.049, 0.1396, 0.3514], ["Si", 0.7888, 0.1898, 0.6295], ["O", 0.1592, 0.6841, 0.34], ["Si", 0.3501, 0.9454, 0.7476], ["Ga", 0.8739, 0.9176, 0.7586], ["Ga", 0.4763, 0.4973, 0.7445], ["O", 0.4125, 0.2511, 0.5229], ["O", 0.6181, 0.7817, 0.2841], ["Si", 0.5114, 0.349, 0.8346], ["Ga", 0.5867, 0.1119, 0.8295], ["Ga", 0.5968, 0.3702, 0.5166], ["O", 0.2938, 0.1446, 0.6323], ["O", 0.0368, 0.4988, 0.2649], ["O", 0.4968, 0.9528, 0.2471], ["N", 0.8118, 0.3516, 0.6427], ["Si", 0.7447, 0.6699, 0.6749], ["Si", 0.6724, 0.0377, 0.732], ["O", 0.0733, 0.1431, 0.226], ["O", 0.5073, 0.4366, 0.8832], ["N", 0.0795, 0.4106, 0.71], ["N", 0.4939, 0.9462, 0.7141], ["Si", 0.4362, 0.6687, 0.5983], ["O", 0.6586, 0.1377, 0.3169], ["O", 0.3286, 0.3642, 0.2459], ["Si", 0.228, 0.9903, 0.6078], ["O", 0.9798, 0.7363, 0.3841], ["N", 0.7867, 0.1036, 0.2309], ["Ga", 0.3138, 0.9582, 0.2465], ["Si", 0.2713, 0.4044, 0.4091], ["O", 0.7643, 0.9675, 0.3595], ["O", 0.1916, 0.3601, 0.7904], ["Ga", 0.3549, 0.1412, 0.349], ["Ga", 0.7757, 0.6145, 0.8026], ["O", 0.3101, 0.6422, 0.2735], ["N", 0.2831, 0.0087, 0.4015], ["Ga", 0.4671, 0.7989, 0.2898], ["N", 0.3055, 0.8905, 0.6107], ["N", 0.3984, 0.9923, 0.8062], ["Ga", 0.2043, 0.2049, 0.7788], ["O", 0.2026, 0.0103, 0.5484], ["O", 0.6057, 0.6519, 0.7003], ["Si", 0.1804, 0.5802, 0.4742], ["Si", 0.6761, 0.3796, 0.6454], ["O", 0.1221, 0.283, 0.3946], ["O", 0.7248, 0.5142, 0.6806], ["O", 0.4923, 0.7779, 0.6455], ["Ga", 0.4769, 0.9436, 0.6411], ["O", 0.1328, 0.9588, 0.8274], ["Si", 0.2281, 0.1963, 0.2518], ["N", 0.3734, 0.5913, 0.7435], ["Si", 0.3017, 0.0485, 0.8391], ["O", 0.5549, 0.73, 0.4545], ["Ga", 0.6859, 0.2957, 0.3621], ["O", 0.8718, 0.1844, 0.4872], ["O", 0.3547, 0.3126, 0.7151], ["N", 0.8411, 0.8109, 0.8135], ["Ga", 0.1787, 0.6934, 0.5996], ["N", 0.9749, 0.2085, 0.3059], ["N", 0.7682, 0.7022, 0.6119], ["O", 0.0375, 0.574, 0.4492], ["O", 0.1784, 0.1258, 0.4665], ["O", 0.6283, 0.2298, 0.2293], ["O", 0.7791, 0.7505, 0.3485], ["O", 0.3217, 0.0581, 0.7166], ["O", 0.5885, 0.0286, 0.4945], ["O", 0.0135, 0.9803, 0.3929], ["N", 0.7409, 0.3356, 0.4983], ["O", 0.7988, 0.1292, 0.6878], ["N", 0.031, 0.0912, 0.7444], ["N", 0.343, 0.2132, 0.8198], ["Ga", 0.5037, 0.7555, 0.7147], ["O", 0.3301, 0.0375, 0.8977], ["Si", 0.7569, 0.8604, 0.3161], ["Si", 0.3779, 0.1996, 0.6849], ["Ga", 0.6322, 0.013, 0.3715], ["Si", 0.2019, 0.489, 0.7591], ["H", 0.769, 0.0808, 0.1942], ["H", 0.5379, 0.226, 0.2302], ["H", 0.323, 0.1342, 0.1883], ["H", 0.2987, 0.4307, 0.254], ["H", 0.012, 0.7952, 0.9238], ["H", 0.4666, 0.3813, 0.9125], ["H", 0.6693, 0.0933, 0.9072], ["H", 0.4093, 0.0229, 0.904]]}, "structure_after_r2scan": {"lattice_angstrom": [[11.0, 0.0, 0.0], [-5.5, 9.526, 0.0], [0.0, 0.0, 27.08]], "sites_fractional": [["Mo", 0.1497, 0.6554, 0.0594], ["S", 0.8164, 0.3222, 0.0011], ["S", 0.817, 0.3222, 0.1167], ["Mo", 0.3163, 0.9886, 0.0589], ["S", 0.9832, 0.655, 0.0017], ["S", 0.9825, 0.6549, 0.117], ["Mo", 0.1494, 0.155, 0.0589], ["S", 0.8151, 0.8212, 0.0017], ["S", 0.8162, 0.822, 0.1172], ["Mo", 0.3162, 0.4888, 0.0592], ["S", 0.9826, 0.1549, 0.0011], ["S", 0.9829, 0.1557, 0.1162], ["Mo", 0.4823, 0.8213, 0.0592], ["S", 0.1502, 0.4894, 0.0015], ["S", 0.1493, 0.4883, 0.117], ["Mo", 0.4833, 0.3223, 0.059], ["S", 0.1494, 0.9883, 0.0016], ["S", 0.149, 0.9881, 0.1165], ["Mo", 0.6493, 0.6552, 0.0595], ["S", 0.3164, 0.3222, 0.0013], ["S", 0.316, 0.3214, 0.1166], ["Mo", 0.8163, 0.9882, 0.0591], ["S", 0.483, 0.6552, 0.0015], ["S", 0.4823, 0.655, 0.1171], ["Mo", 0.6505, 0.1558, 0.059], ["S", 0.3161, 0.8217, 0.0014], ["S", 0.3163, 0.8227, 0.1171], ["Mo", 0.8161, 0.4883, 0.0592], ["S", 0.4838, 0.1558, 0.0013], ["S", 0.4836, 0.1553, 0.1162], ["Mo", 0.9822, 0.8215, 0.0592], ["S", 0.65, 0.4894, 0.0015], ["S", 0.6495, 0.4882, 0.117], ["Mo", 0.983, 0.3223, 0.0588], ["S", 0.6496, 0.9879, 0.0016], ["S", 0.6492, 0.9884, 0.1164], ["Ga", 0.9967, 0.2234, 0.7187], ["O", 0.1846, 0.7822, 0.2462], ["N", 0.2908, 0.756, 0.4899], ["N", 0.877, 0.4182, 0.355], ["O", 0.6382, 0.5457, 0.4195], ["Ga", 0.169, 0.8222, 0.509], ["Ga", 0.0529, 0.7818, 0.6961], ["Si", 0.7271, 0.1787, 0.476], ["Si", 0.9827, 0.8235, 0.8437], ["Ga", 0.9597, 0.4706, 0.6852], ["Si", 0.6612, 0.6605, 0.4635], ["N", 0.2746, 0.5456, 0.4325], ["O", 0.6322, 0.4228, 0.5908], ["Si", 0.0627, 0.6528, 0.7796], ["N", 0.3249, 0.1259, 0.2265], ["O", 0.0745, 0.8605, 0.4653], ["O", 0.0306, 0.6443, 0.6464], ["Ga", 0.9423, 0.7241, 0.5965], ["N", 0.4621, 0.8444, 0.363], ["O", 0.4173, 0.5114, 0.3659], ["Si", 0.5061, 0.4303, 0.3889], ["O", 0.0703, 0.8905, 0.6313], ["O", 0.9684, 0.834, 0.9034], ["N", 0.5904, 0.4767, 0.7891], ["O", 0.2134, 0.1579, 0.3132], ["Si", 0.1511, 0.9973, 0.4318], ["O", 0.1641, 0.2414, 0.5451], ["O", 0.6957, 0.9025, 0.7383], ["Si", 0.9363, 0.1054, 0.256], ["O", 0.9006, 0.9528, 0.2809], ["O", 0.8827, 0.7849, 0.7052], ["O", 0.7124, 0.1398, 0.7768], ["O", 0.4849, 0.5513, 0.601], ["O", 0.5392, 0.25, 0.6696], ["O", 0.0848, 0.456, 0.5151], ["O", 0.5261, 0.7689, 0.5524], ["Ga", 0.9276, 0.4933, 0.509], ["O", 0.6082, 0.2817, 0.8452], ["O", 0.3754, 0.3467, 0.4282], ["O", 0.9174, 0.2077, 0.5954], ["Ga", 0.9984, 0.5868, 0.381], ["N", 0.5313, 0.3154, 0.3563], ["O", 0.5942, 0.026, 0.8847], ["Si", 0.632, 0.576, 0.5783], ["Si", 0.1735, 0.6536, 0.2782], ["O", 0.3582, 0.0005, 0.3125], ["Ga", 0.9619, 0.364, 0.3098], ["O", 0.6337, 0.0813, 0.6102], ["N", 0.9639, 0.6654, 0.8249], ["Si", 0.8915, 0.8069, 0.3947], ["Ga", 0.4363, 0.6868, 0.4], ["O", 0.9432, 0.5752, 0.7355], ["N", 0.1831, 0.7993, 0.7432], ["Ga", 0.2971, 0.8716, 0.3649], ["Si", 0.6505, 0.1093, 0.2555], ["Ga", 0.4861, 0.8448, 0.5016], ["Ga", 0.0095, 0.2577, 0.536], ["N", 0.6464, 0.57, 0.5161], ["O", 0.2684, 0.5961, 0.5957], ["Si", 0.2467, 0.1707, 0.5211], ["O", 0.6869, 0.1671, 0.4138], ["O", 0.1422, 0.5688, 0.794], ["O", 0.8155, 0.787, 0.4477], ["N", 0.0293, 0.6692, 0.5489], ["Ga", 0.051, 0.141, 0.351], ["Si", 0.7894, 0.1899, 0.6289], ["O", 0.1664, 0.6869, 0.3405], ["Si", 0.3495, 0.9449, 0.747], ["Ga", 0.8717, 0.9175, 0.7596], ["Ga", 0.4737, 0.4967, 0.7442], ["O", 0.4144, 0.252, 0.5219], ["O", 0.6258, 0.79, 0.2838], ["Si", 0.5095, 0.3483, 0.834], ["Ga", 0.5884, 0.1128, 0.8285], ["Ga", 0.5993, 0.3707, 0.517], ["O", 0.2948, 0.1455, 0.6315], ["O", 0.0438, 0.5036, 0.2652], ["O", 0.5022, 0.9567, 0.2466], ["N", 0.8115, 0.3517, 0.642], ["Si", 0.7436, 0.6701, 0.6748], ["Si", 0.6724, 0.038, 0.7311], ["O", 0.0805, 0.146, 0.2257], ["O", 0.5028, 0.4334, 0.883], ["N", 0.0785, 0.4104, 0.7092], ["N", 0.4937, 0.9463, 0.7131], ["Si", 0.4369, 0.6693, 0.5976], ["O", 0.6645, 0.1401, 0.3164], ["O", 0.3342, 0.3684, 0.2469], ["Si", 0.228, 0.9906, 0.6077], ["O", 0.9832, 0.7381, 0.3828], ["N", 0.7902, 0.0998, 0.2305], ["Ga", 0.3214, 0.9632, 0.2465], ["Si", 0.2759, 0.4075, 0.4078], ["O", 0.774, 0.9756, 0.359], ["O", 0.1908, 0.3599, 0.7893], ["Ga", 0.36, 0.1446, 0.3486], ["Ga", 0.7721, 0.6147, 0.8034], ["O", 0.3172, 0.6469, 0.2739], ["N", 0.2897, 0.0133, 0.4014], ["Ga", 0.4733, 0.8046, 0.2897], ["N", 0.3066, 0.8913, 0.6094], ["N", 0.3996, 0.9935, 0.8052], ["Ga", 0.2006, 0.2025, 0.7798], ["O", 0.2042, 0.0112, 0.5479], ["O", 0.6042, 0.6516, 0.6999], ["Si", 0.1836, 0.5821, 0.4734], ["Si", 0.6756, 0.3794, 0.6453], ["O", 0.1257, 0.2877, 0.393], ["O", 0.7235, 0.5141, 0.6802], ["O", 0.4936, 0.7785, 0.6445], ["Ga", 0.478, 0.9443, 0.6404], ["O", 0.1326, 0.957, 0.8258], ["Si", 0.2344, 0.2005, 0.252], ["N", 0.3718, 0.5922, 0.7429], ["Si", 0.3011, 0.0471, 0.8383], ["O", 0.5602, 0.7323, 0.4535], ["Ga", 0.6912, 0.2986, 0.3615], ["O", 0.8755, 0.1867, 0.4865], ["O", 0.3557, 0.3136, 0.7139], ["N", 0.8383, 0.8105, 0.8143], ["Ga", 0.1787, 0.6938, 0.5999], ["N", 0.9815, 0.2127, 0.3047], ["N", 0.7686, 0.7021, 0.6118], ["O", 0.0405, 0.5755, 0.4482], ["O", 0.1799, 0.1272, 0.4662], ["O", 0.6384, 0.2344, 0.2292], ["O", 0.7811, 0.7539, 0.3493], ["O", 0.32, 0.0565, 0.7154], ["O", 0.592, 0.0317, 0.4934], ["O", 0.018, 0.9821, 0.3926], ["N", 0.7445, 0.3386, 0.4977], ["O", 0.7986, 0.1284, 0.6868], ["N", 0.028, 0.091, 0.7452], ["N", 0.3411, 0.2119, 0.8197], ["Ga", 0.5037, 0.7559, 0.7143], ["O", 0.3249, 0.0315, 0.8971], ["Si", 0.7641, 0.8656, 0.3161], ["Si", 0.3778, 0.1996, 0.6844], ["Ga", 0.6385, 0.0164, 0.3715], ["Si", 0.2008, 0.4895, 0.7585], ["H", 0.7643, 0.0616, 0.1954], ["H", 0.5502, 0.2347, 0.2309], ["H", 0.3405, 0.1466, 0.1898], ["H", 0.3036, 0.4357, 0.252], ["H", 0.0383, 0.8263, 0.9223], ["H", 0.4454, 0.3749, 0.9096], ["H", 0.6769, 0.0824, 0.9041], ["H", 0.4043, 0.0178, 0.9037]]}, "definitions": "The barrier for holes is the channel's valence edge less the insulator's, and that for electrons is the insulator's conduction edge less the channel's. By our own rule, the glass's valence edge passes over one filled level for every 20 anions, which in oxides usually puts it 0.2 to 0.7 eV under the highest, and with nitrogen can put it further. Its conduction edge passes over up to as many empty levels that are spread over fewer than ten atoms.", "run_times": ["r²SCAN and HSE06 on the channel in our DFT code, 2 runs (3 to 12 atoms): 8 to 30 s each on 16 vCPUs (AMD EPYC, Intel Xeon).", "melt, quench and vibrations of the glass with PET-MAD, 6 runs (126 atoms): 2,041 to 3,072 s each on 4 vCPUs (AMD EPYC).", "r²SCAN relaxation of the glass in our DFT code, 6 runs (126 atoms): 145 to 223 s each on 16 vCPUs (AMD EPYC).", "levels of the glass in our DFT code, once with HSE06 and twice with dielectric-dependent PBE0, 6 runs (126 atoms): 369 to 1,123 s each on 16 vCPUs (AMD EPYC, Intel Xeon).", "melt and quench of the film with PET-MAD, 16 runs (148 atoms): 1,185 to 3,159 s each on 4 vCPUs (AMD EPYC, Intel Xeon).", "relaxation of the sheet on the film with PET-MAD and D3, 16 runs (184 atoms): 229 to 668 s each on 4 vCPUs (AMD EPYC, Intel Xeon).", "r²SCAN+rVV10 relaxation of the stack in our DFT code, 16 runs (184 atoms): 61 to 153 s each on 16 vCPUs (AMD EPYC)."]}